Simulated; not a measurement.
{"formula": "SrLa(BO3)2", "space_group": "C2/c", "property": "altermagnetism and spin splitting", "method": {"name": "r²SCAN", "program": "dft", "known_error": "Its classing of a given order agreed with a second analysis for all 137 antiferromagnets in our tests, so it is as sure as the calculated order and structure."}, "notes": ["These values belong to the calculated collinear order, which may well not be the real one, and another order would have others.", "The remaining notes are on the crystal's structure and ground state.", "r²SCAN can give a metal moments that are too large, or that the real one lacks, and can choose the wrong order."], "caution": "The crystal's structure or ground state is in some doubt; see the notes after the results.", "structure": {"cell": {"a": 8.882, "b": 9.694, "c": 6.86, "beta": 110.92}, "sites": [["Sr", "4e", 0, 0.1587, 0.25], ["La", "4e", 0, 0.6078, 0.25], ["B", "8f", 0.2458, 0.1041, 0.7236], ["O", "8f", 0.1027, 0.3852, 0.1282], ["O", "8f", 0.1525, 0.2175, 0.648], ["O", "8f", 0.1937, 0.0212, 0.1334]], "relaxed_in": "r²SCAN", "starting_structure": "a calculated one from the Alexandria database"}, "values": {"is_altermagnet": false, "largest_spin_moment_within_a_sphere_μB": 0.15, "best_other_order_less_best_altermagnet_meV_per_magnetic_atom": -6.7}, "ground_state": {"method": "r²SCAN", "program": "dft", "energy_above_hull_meV_per_atom": 122, "magnetic_order": "antiferromagnetic", "kind_of_order_is_decided_in_this_method": false}, "notes_on_the_results": {"notes": ["In the calculated order, spins are parallel out to 3.01 Å, and opposed in all of the O2–O2 pairs at 3.17 Å and in all of the O3–O3 pairs at 3.30 Å. An element's sites are numbered as they come in the structure. The real crystal's pattern can be another.", "It isn't an altermagnet, since an inversion takes one spin's atoms to the other's, which makes the two spins' bands the same at every k-point. Of the orders that were searched, the best altermagnet lies 6.7 meV per magnetic atom higher. That compares the best order of each sort on the structure and k-points of the search's rougher runs, and so leaves out what each gains by relaxing.", "The remaining notes are on the crystal's structure and ground state.", "The magnetic order is undecided, since the lowest states are too close to rank with confidence.", "The crystal's carriers and moments are those of holes in its anions' p bands. A functional without exact exchange spreads such holes too far, and so can a hybrid on the same symmetric structure. A real crystal would probably trap them, on single anions or in bonds between two, and not be a magnetic metal."]}}